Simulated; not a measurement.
{"formula": "LaNi2Zn", "space_group": "R-3m", "property": "orbital make-up of the electronic states", "method": {"name": "r²SCAN, with Löwdin's projections of the states", "program": "our DFT code", "known_error": "In our tests on 61 crystals, our DFT code and VASP agreed within 0.05 eV on a centre and 1 point on a share nine times in ten, but another choice of orbitals often changes a share by 10 to 60% of itself, and typically moves a centre by 0.1 eV, or by 0.3 for an early metal's d and 0.7 for a metal's p."}, "notes": ["Our DFT code projects the states on free atoms' orbitals, made orthogonal by Löwdin's method, and our own script averages over energy, so counts and shares are approximate.", "A shell's centre is the mean energy of the middle 80% of its filled states, over all its element's atoms, and its marks are the means around their 10% and 90% points. Its count includes its share of the bonds, so a formally empty shell has one too.", "In our tests against measurement (in arXiv:1505.05245 and arXiv:2007.11150), r²SCAN put the d states of Zn and Cd 1.6 to 3.2 eV too high.", "Energies are from the Fermi level, and states are counted down to −12 eV, or −17 for La 5d and Zn 3d. A shell may have gaps between its marks, so its centre is a mean and needn't be a level. Weight in a distant band can pull a mark far out, and the centre too.", "Densities of states are of both spins, and are converged to about 5%, except beside narrow peaks and in dips. Those at the Fermi level are averaged over about 0.1 eV, so beside a steep edge they take in its tail.", "The rest of the states lies in shells that aren't named, such as most elements' outer s, or in no orbital, as between the atoms. Most metals' empty p shells aren't projected on, so their neighbours' counts and shares take in part of that weight.", "The d shell of La is wide enough to take in part of the neighbours' states, so its weight in the filled states and at the Fermi level can be too high.", "The f shell of La is empty in the free atom, so its count is mixed in from other states, and its weight in the filled states and at the Fermi level depends much on the projection."], "structure": {"cell": {"a": 4.187, "c": 14.201}, "sites": [["La", "3a", 0, 0, 0], ["Ni", "6c", 0, 0, 0.1934], ["Zn", "3b", 0, 0, 0.5]], "relaxed_in": "r²SCAN", "starting_structure": "a calculated one from the Open Quantum Materials Database"}, "values": {"filled_shells": {"La 5d": {"electrons_per_atom": 2.5, "centre_eV": -2.41, "lower_mark_eV": -5.4, "upper_mark_eV": -0.4}, "La 4f": {"electrons_per_atom": 0.2, "centre_eV": -1.81, "lower_mark_eV": -3.7, "upper_mark_eV": -0.5}, "Ni 3d": {"electrons_per_atom": 8.9, "centre_eV": -1.84, "lower_mark_eV": -2.9, "upper_mark_eV": -0.9}, "Zn 3d": {"electrons_per_atom": 9.9, "centre_eV": -7.32, "lower_mark_eV": -7.5, "upper_mark_eV": -7.1}}, "states_at_the_fermi_level_per_eV_per_atom": 0.54, "mean_states_per_eV_per_atom_in_ranges_from_the_fermi_level": {"−1.5 to 0 eV": 1.23, "−0.3 to 0 eV": 0.45, "0 to 0.3 eV": 0.53, "0 to 1.5 eV": 0.73}, "shares_at_the_fermi_level_percent": {"Ni 3d": 42, "La 5d": 27, "La 4f": 3, "Zn 3d": 1, "the rest": 28}, "states_at_the_fermi_level_per_eV_per_atom_of_its_element": {"La 5d": 0.58, "La 4f": 0.058, "Ni 3d": 0.45, "Zn 3d": 0.02}}, "ground_state": {"method": "r²SCAN", "program": "our DFT code", "energy_above_hull_meV_per_atom": 0, "magnetic_order": "none"}, "notes_on_the_results": {"notes": ["Within 1.5 eV of the Fermi level the density of states, per eV and atom and averaged over about 0.1 eV, is highest (2.63) at −1.15 eV. It stays above half of that from −1.28 to −0.78 eV. Within 1.5 eV of the Fermi level it is lowest (0.45) at −0.15 eV."]}, "run_times": {"this_property": ["Our DFT code, r²SCAN single point with density of states (4 atoms, 10×10×10 k-mesh, 19×19×19 k-mesh for the density of states): 37 s on 4 vCPUs (AMD EPYC)."]}}